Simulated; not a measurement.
{"material": "W₂B on GaN(000-1)", "family": "contacts to nitride semiconductors", "design": {"semiconductor": "GaN", "face": "(000-1)", "contact": "W2B"}, "name": "W₂B on GaN(000-1)", "semiconductor": "GaN", "semiconductor_face": "(000-1)", "contact": "W2B", "contact_structure": "relaxed from COD 1511333", "contact_space_group": "I4/mcm", "spin": "none, so any magnetic order is left out", "terminating_element": null, "segregated_element": null, "method": "Periodic cells of alternating semiconductor and contact, each with two interfaces and its own orientation of the contact, which takes the strain. The learned potential PET-MAD chose each cell's endings and arrangement. Our DFT code then relaxed all but the semiconductor's middle in r²SCAN (PAW, 480 eV). A barrier joins r²SCAN's Fermi level to the bulk's HSE06 band edges through the electrostatic potential in that middle, with spin–orbit coupling in the valence edge. It is the named face's, and the interface energy is the mean of that face's and the opposite one's. The interface energy is against the bulk semiconductor and the strained contact, whose strain energy is the learned potential's, at the chemical potentials given, which are in the middle of any range that is left free, and against the pure element for any added atoms. That with no reservoir has each cell at the potentials that favour it least, of those that the two crystals allow. A relaxation has settled once its forces are under 0.12 eV/Å and the next step promises under 0.03 eV, or once they are under 0.35 eV/Å and two steps have gained under 0.03 eV.", "check_against_measurements": {"summary": "This method failed its comparison with measurements on such contacts. Against published electron barriers of 13 contacts on GaN and AlN, it was 1.16 eV off (root mean square), though studies of n-type and p-type layers differ by more than that among themselves. Within one study, the difference between two contacts was 1.00 eV off, which is worse than the 0.42 eV of predicting none. AlGaN₂, BN, most compounds and interface energies are unchecked. That comparison came before the search was made to favour stoichiometric faces, and a rerun of most of its cases was still worse than predicting none. The calculated gaps of GaN and AlN are 3.15 and 5.61 eV, against a measured 3.43 (Liu et al., MRS Proceedings) and 6.02 (Physical Review B 82, 075208, 2010). So these values are this method's, and aren't known to be a real contact's.", "properties": {}}, "notes": ["on this polar face the barrier is rough, as the potential's slope in the semiconductor's middle is followed in a straight line to the face", "every interface is clean and at 0 K; the search lets the outer 3 to 4 Å of each crystal mix, which for a reactive metal can take up most or all of the contact, as that may be only 11 Å thick", "the search is short and can miss the lowest arrangement, and the barriers have no image lowering or band bending", "the k-mesh is shifted to leave out the zone's centre, so states at a band's very edge aren't sampled; a negative barrier means that the Fermi level lies in the band, and its size is rough", "VASP supplied the band edges' small steps from the k-mesh to the true extrema, and the spin–orbit shift", "in choosing the cells, any more or less N than a stoichiometric face has was priced at whichever end of the semiconductor's range of chemical potentials favours it least", "the search could add or remove outer atoms, so the element that meets the contact needn't be the one that usually ends this face"], "caution": "Some of these results are doubtful; see the notes after them.", "electron_barrier_eV": 0.25, "hole_barrier_eV": 2.91, "hse06_band_gap_eV": 3.15, "interface_energy_J_per_m2": 2.59, "interface_energy_with_no_reservoir_J_per_m2": 2.94, "values_are": "means over the cells", "cells_without_a_result": 0, "barrier_standard_error_eV": 0.16, "barrier_standard_error_is": "from these cells' scatter", "chemical_potentials_against_the_elements_eV": {"Ga": -0.65, "N": -0.65, "W": -0.2, "B": -0.4}, "cells": [{"contact_face": "(101)", "contact_strains_percent": [1.6, -0.7], "area_angstrom2": 61.6, "formula": "B24Ga63N63W41", "electron_barrier_eV": 0.55, "hole_barrier_eV": 2.6, "interface_energy_J_per_m2": 2.75, "rough_electron_barrier_at_the_opposite_face_eV": 1.14, "k_mesh": [6, 2, 1], "largest_force_eV_per_angstrom": 0.336, "relaxation_settled": true, "thickest_mixed_layer_angstrom": 0.0, "contact_atoms": 65, "contact_atoms_over_3.6_angstrom_from_the_semiconductors": 44, "structure_from_the_learned_potential": {"lattice_angstrom": [[4.783, 2.761, 0.0], [-7.971, 8.284, 0.0], [2.429, -3.48, 36.675]], "species": ["W", "W", "W", "B", "B", "W", "W", "B", "W", "W", "W", "B", "B", "W", "B", "W", "W", "B", "N", "Ga", "Ga", "Ga", "Ga", "N", "Ga", "Ga", "Ga", "N", "N", "N", "N", "N", "N", "Ga", "Ga", "Ga", "Ga", "Ga", "Ga", "Ga", "N", "N", "N", "N", "N", "N", "Ga", "Ga", "Ga", "Ga", "Ga", "Ga", "Ga", "N", "N", "N", "N", "N", "N", "N", "Ga", "Ga", "Ga", "Ga", "Ga", "Ga", "Ga", "N", "N", "N", "N", "N", "N", "N", "Ga", "Ga", "Ga", "Ga", "Ga", "Ga", "Ga", "N", "N", "N", "N", "N", "N", "N", "Ga", "Ga", "Ga", "Ga", "Ga", "Ga", "Ga", "N", "N", "N", "N", "N", "N", "N", "Ga", "Ga", "Ga", "Ga", "Ga", "Ga", "Ga", "N", "N", "N", "N", "N", "N", "N", "Ga", "Ga", "Ga", "Ga", "Ga", "Ga", "Ga", "N", "N", "N", "N", "N", "N", "N", "Ga", "Ga", "Ga", "Ga", "Ga", "Ga", "Ga", "N", "N", "N", "N", "N", "N", "N", "B", "B", "W", "W", "W", "W", "W", "B", "B", "B", "W", "W", "W", "W", "B", "B", "B", "W", "W", "W", "W", "W", "W", "B", "B", "B", "W", "W", "W", "W", "W", "W", "B", "B", "B", "W", "W", "W", "W", "W", "W", "B", "B", "B", "W", "W", "W"], "cartesian_positions_angstrom": [[0.326, 1.023, -15.054], [-3.406, 7.44, -15.122], [0.94, 5.583, -14.968], [-5.322, 8.9, -14.806], [-1.035, 6.941, -14.764], [-6.184, 6.67, -14.651], [-1.898, 4.728, -14.473], [-1.581, 2.362, -14.392], [2.296, 3.004, -14.35], [-4.278, 5.227, -13.344], [-3.73, 9.749, -13.247], [-0.395, 5.867, -13.191], [-0.818, 1.232, -13.102], [-0.036, 3.371, -13.073], [-4.614, 7.514, -13.007], [-2.241, 7.201, -12.858], [-6.422, 8.879, -12.733], [-6.134, 6.579, -12.494], [0.049, 3.725, -10.876], [1.746, 2.73, -11.021], [-0.003, 5.687, -10.975], [-3.217, 5.544, -10.816], [-3.256, 10.959, -10.719], [-6.39, 9.207, -10.183], [-4.692, 8.248, -10.639], [-1.555, 8.4, -10.526], [-1.599, 2.678, -10.905], [-1.574, 6.464, -10.102], [-3.137, 3.655, -10.191], [3.168, 3.682, -10.1], [-3.2, 9.216, -9.889], [-4.722, 6.465, -9.906], [-1.603, 2.756, -7.529], [3.184, 3.672, -8.155], [-3.18, 3.686, -8.21], [-1.606, 6.444, -8.126], [-3.198, 9.205, -7.984], [-4.763, 6.444, -8.002], [0.002, 3.678, -7.888], [1.586, 0.901, -8.145], [0.019, 5.526, -7.531], [1.598, 2.75, -7.515], [4.77, 2.794, -7.466], [-3.162, 5.484, -7.47], [-1.589, 8.261, -7.429], [-4.816, 8.298, -7.421], [-4.792, 8.285, -5.473], [-3.176, 5.512, -5.509], [-1.592, 8.276, -5.48], [-1.611, 2.754, -5.509], [0.004, 5.54, -5.507], [0.001, 0.011, -5.502], [1.607, 2.748, -5.497], [-6.384, 9.21, -4.871], [-4.772, 6.435, -4.878], [-3.189, 9.212, -4.88], [-3.187, 3.674, -4.886], [-1.588, 6.431, -4.878], [3.182, 3.684, -4.891], [-0.003, 3.68, -4.92], [-6.377, 9.204, -2.917], [-4.783, 6.443, -2.917], [-3.188, 9.204, -2.917], [-3.188, 3.682, -2.917], [-1.594, 6.443, -2.917], [3.188, 3.682, -2.917], [0.0, 3.682, -2.917], [-4.783, 8.284, -2.277], [-3.188, 5.522, -2.277], [-1.594, 8.284, -2.277], [-1.594, 2.761, -2.277], [0.0, 5.522, -2.277], [0.0, 0.0, -2.277], [1.594, 2.761, -2.277], [-4.783, 8.284, -0.32], [-3.188, 5.522, -0.32], [-1.594, 8.284, -0.32], [-1.594, 2.761, -0.32], [0.0, 5.522, -0.32], [0.0, 0.0, -0.32], [1.594, 2.761, -0.32], [-6.377, 9.204, 0.32], [-4.783, 6.443, 0.32], [-3.188, 9.204, 0.32], [-3.188, 3.682, 0.32], [-1.594, 6.443, 0.32], [3.188, 3.682, 0.32], [0.0, 3.682, 0.32], [-6.377, 9.204, 2.277], [-4.783, 6.443, 2.277], [-3.188, 9.204, 2.277], [-3.188, 3.682, 2.277], [-1.594, 6.443, 2.277], [3.188, 3.682, 2.277], [0.0, 3.682, 2.277], [-4.783, 8.284, 2.917], [-3.188, 5.522, 2.917], [-1.594, 8.284, 2.917], [-1.594, 2.761, 2.917], [0.0, 5.522, 2.917], [0.0, 0.0, 2.917], [1.594, 2.761, 2.917], [-4.779, 8.281, 4.86], [-3.185, 5.524, 4.865], [-1.589, 8.278, 4.864], [-1.6, 2.775, 4.863], [-0.002, 5.535, 4.867], [0.006, -0.002, 4.849], [1.591, 2.766, 4.853], [-6.375, 9.205, 5.494], [-4.779, 6.436, 5.525], [-3.181, 9.2, 5.508], [-3.197, 3.693, 5.541], [-1.6, 6.444, 5.549], [3.194, 3.684, 5.476], [-0.002, 3.695, 5.506], [3.201, 3.677, 7.397], [1.595, 0.922, 7.426], [-3.183, 9.204, 7.44], [-0.002, 3.703, 7.441], [-4.762, 6.436, 7.462], [-1.61, 6.436, 7.498], [-3.209, 3.705, 7.495], [-1.6, 2.753, 8.046], [1.604, 2.776, 8.042], [-4.779, 8.282, 8.07], [-3.184, 11.036, 8.082], [-1.593, 8.293, 8.146], [-0.019, 5.529, 8.168], [-3.193, 5.538, 8.222], [-1.585, 2.678, 9.952], [1.661, 2.789, 9.961], [-4.818, 8.269, 9.989], [0.02, 0.021, 10.022], [-1.488, 8.337, 10.051], [-0.005, 5.523, 10.12], [-3.18, 5.576, 10.221], [1.596, 0.961, 10.586], [-0.012, 3.604, 10.596], [3.238, 3.654, 10.699], [-3.143, 3.64, 10.694], [-3.254, 9.17, 10.747], [-4.789, 6.54, 10.839], [-1.544, 6.505, 10.91], [-0.089, 3.286, 12.062], [-3.775, 9.456, 12.147], [1.602, 1.411, 12.599], [-2.176, 7.776, 12.643], [-2.766, 3.416, 12.658], [3.502, 3.521, 12.879], [-4.904, 7.084, 13.008], [1.27, 3.82, 13.043], [-2.418, 10.193, 13.075], [-3.019, 5.616, 13.172], [-0.786, 5.338, 13.195], [0.12, 7.538, 14.396], [-0.396, 2.886, 14.366], [-4.121, 9.35, 14.411], [-1.764, 9.072, 14.576], [1.972, 2.634, 14.568], [-2.305, 4.424, 14.72], [-6.824, 8.623, 14.958], [1.665, 4.915, 15.006], [-2.593, 6.821, 15.043], [-0.683, 5.24, 16.201], [-4.957, 7.074, 16.198], [3.567, 3.375, 16.174], [-1.486, 2.999, 16.485], [-0.941, 7.579, 16.573], [-5.2, 9.415, 16.551], [-3.415, 4.47, 16.792], [-2.865, 9.069, 16.789], [0.845, 2.604, 16.762], [1.724, 4.817, 17.979], [-2.564, 6.692, 18.034], [-6.791, 8.509, 18.018], [-0.727, 1.662, 18.279], [-0.209, 6.274, 18.295], [-4.454, 8.139, 18.297], [-1.02, 4.029, 18.556], [-5.285, 5.921, 18.612], [3.228, 2.2, 18.602], [-3.366, 4.436, 19.744], [-2.837, 9.01, 19.882], [0.884, 2.538, 19.821], [0.54, 4.969, 19.97], [-3.669, 6.804, 20.154], [0.028, 0.362, 20.048], [-1.345, 6.404, 20.396], [-5.587, 8.215, 20.42], [2.884, 4.498, 20.383]]}, "structure_relaxed_in_r2scan": {"lattice_angstrom": [[4.783, 2.761, 0.0], [-7.971, 8.284, 0.0], [2.466, -3.706, 36.686]], "species": ["W", "W", "W", "B", "B", "W", "W", "B", "W", "W", "W", "B", "B", "W", "B", "W", "W", "B", "N", "Ga", "Ga", "Ga", "Ga", "N", "Ga", "Ga", "Ga", "N", "N", "N", "N", "N", "N", "Ga", "Ga", "Ga", "Ga", "Ga", "Ga", "Ga", "N", "N", "N", "N", "N", "N", "Ga", "Ga", "Ga", "Ga", "Ga", "Ga", "Ga", "N", "N", "N", "N", "N", "N", "N", "Ga", "Ga", "Ga", "Ga", "Ga", "Ga", "Ga", "N", "N", "N", "N", "N", "N", "N", "Ga", "Ga", "Ga", "Ga", "Ga", "Ga", "Ga", "N", "N", "N", "N", "N", "N", "N", "Ga", "Ga", "Ga", "Ga", "Ga", "Ga", "Ga", "N", "N", "N", "N", "N", "N", "N", "Ga", "Ga", "Ga", "Ga", "Ga", "Ga", "Ga", "N", "N", "N", "N", "N", "N", "N", "Ga", "Ga", "Ga", "Ga", "Ga", "Ga", "Ga", "N", "N", "N", "N", "N", "N", "N", "Ga", "Ga", "Ga", "Ga", "Ga", "Ga", "Ga", "N", "N", "N", "N", "N", "N", "N", "B", "B", "W", "W", "W", "W", "W", "B", "B", "B", "W", "W", "W", "W", "B", "B", "B", "W", "W", "W", "W", "W", "W", "B", "B", "B", "W", "W", "W", "W", "W", "W", "B", "B", "B", "W", "W", "W", "W", "W", "W", "B", "B", "B", "W", "W", "W"], "cartesian_positions_angstrom": [[0.421, 1.089, -15.078], [-3.39, 7.528, -15.102], [0.98, 5.684, -14.944], [-5.233, 8.899, -14.647], [-1.01, 7.004, -14.725], [-6.15, 6.735, -14.648], [-1.901, 4.84, -14.462], [-1.521, 2.449, -14.478], [2.395, 3.034, -14.398], [-4.274, 5.324, -13.334], [-3.642, 9.892, -13.209], [-0.314, 5.829, -13.083], [-0.782, 1.322, -13.1], [0.06, 3.432, -13.211], [-4.614, 7.648, -12.992], [-2.225, 7.208, -12.86], [-6.462, 8.98, -12.67], [-6.148, 6.662, -12.466], [-0.001, 3.701, -10.121], [1.585, 2.814, -10.855], [0.009, 5.541, -10.883], [-3.2, 5.524, -10.798], [-3.298, 10.957, -10.674], [-6.394, 9.192, -10.17], [-4.697, 8.247, -10.636], [-1.534, 8.375, -10.534], [-1.53, 2.724, -10.888], [-1.571, 6.453, -10.085], [-3.145, 3.653, -10.177], [3.15, 3.686, -10.074], [-3.19, 9.192, -9.888], [-4.717, 6.462, -9.9], [-1.594, 2.766, -7.491], [3.17, 3.693, -8.134], [-3.174, 3.672, -8.197], [-1.59, 6.43, -8.118], [-3.195, 9.204, -7.986], [-4.758, 6.442, -8.003], [-0.004, 3.684, -8.135], [1.584, 0.921, -8.13], [0.02, 5.524, -7.498], [1.587, 2.755, -7.492], [4.775, 2.79, -7.457], [-3.161, 5.492, -7.452], [-1.588, 8.263, -7.42], [-4.814, 8.298, -7.414], [-4.798, 8.29, -5.476], [-3.172, 5.504, -5.507], [-1.59, 8.269, -5.482], [-1.596, 2.766, -5.533], [0.011, 5.522, -5.534], [-0.004, 0.018, -5.503], [1.59, 2.763, -5.526], [-6.385, 9.216, -4.858], [-4.772, 6.438, -4.865], [-3.188, 9.212, -4.868], [-3.186, 3.672, -4.866], [-1.583, 6.43, -4.863], [3.179, 3.687, -4.875], [-0.001, 3.682, -4.881], [-6.377, 9.204, -2.917], [-4.783, 6.443, -2.917], [-3.188, 9.204, -2.917], [-3.188, 3.682, -2.917], [-1.594, 6.443, -2.917], [3.188, 3.682, -2.917], [0.0, 3.682, -2.917], [-4.783, 8.284, -2.277], [-3.188, 5.522, -2.277], [-1.594, 8.284, -2.277], [-1.594, 2.761, -2.277], [0.0, 5.522, -2.277], [0.0, 0.0, -2.277], [1.594, 2.761, -2.277], [-4.783, 8.284, -0.32], [-3.188, 5.522, -0.32], [-1.594, 8.284, -0.32], [-1.594, 2.761, -0.32], [0.0, 5.522, -0.32], [0.0, 0.0, -0.32], [1.594, 2.761, -0.32], [-6.377, 9.204, 0.32], [-4.783, 6.443, 0.32], [-3.188, 9.204, 0.32], [-3.188, 3.682, 0.32], [-1.594, 6.443, 0.32], [3.188, 3.682, 0.32], [0.0, 3.682, 0.32], [-6.377, 9.204, 2.277], [-4.783, 6.443, 2.277], [-3.188, 9.204, 2.277], [-3.188, 3.682, 2.277], [-1.594, 6.443, 2.277], [3.188, 3.682, 2.277], [0.0, 3.682, 2.277], [-4.783, 8.284, 2.917], [-3.188, 5.522, 2.917], [-1.594, 8.284, 2.917], [-1.594, 2.761, 2.917], [0.0, 5.522, 2.917], [0.0, 0.0, 2.917], [1.594, 2.761, 2.917], [-4.779, 8.278, 4.864], [-3.186, 5.52, 4.873], [-1.59, 8.276, 4.871], [-1.601, 2.773, 4.87], [-0.004, 5.532, 4.876], [0.004, -0.002, 4.855], [1.589, 2.766, 4.86], [-6.374, 9.206, 5.483], [-4.778, 6.435, 5.515], [-3.184, 9.201, 5.495], [-3.196, 3.688, 5.539], [-1.601, 6.441, 5.543], [3.192, 3.685, 5.472], [-0.003, 3.691, 5.509], [3.198, 3.68, 7.404], [1.598, 0.925, 7.424], [-3.187, 9.207, 7.438], [-0.004, 3.697, 7.46], [-4.763, 6.434, 7.466], [-1.612, 6.438, 7.509], [-3.21, 3.695, 7.507], [-1.601, 2.748, 8.061], [1.608, 2.774, 8.041], [-4.783, 8.282, 8.059], [-3.181, 11.046, 8.052], [-1.594, 8.303, 8.113], [-0.021, 5.524, 8.163], [-3.195, 5.525, 8.205], [-1.588, 2.661, 9.989], [1.674, 2.77, 9.982], [-4.829, 8.267, 10.0], [0.012, 0.032, 10.006], [-1.552, 8.361, 10.045], [-0.033, 5.532, 10.14], [-3.186, 5.554, 10.228], [1.59, 0.954, 10.616], [-0.0, 3.588, 10.596], [3.244, 3.634, 10.719], [-3.15, 3.61, 10.715], [-3.27, 9.213, 10.659], [-4.795, 6.518, 10.818], [-1.583, 6.562, 10.826], [-0.042, 3.39, 12.071], [-3.608, 9.352, 12.117], [1.565, 1.309, 12.685], [-2.039, 7.58, 12.735], [-2.777, 3.305, 12.728], [3.513, 3.349, 12.968], [-4.852, 6.931, 13.042], [1.307, 3.705, 13.098], [-2.322, 10.065, 13.082], [-2.88, 5.467, 13.242], [-0.648, 5.146, 13.343], [0.197, 7.436, 14.453], [-0.353, 2.701, 14.392], [-4.057, 9.203, 14.373], [-1.698, 8.94, 14.649], [2.031, 2.455, 14.661], [-2.248, 4.279, 14.767], [-6.76, 8.465, 15.001], [1.734, 4.758, 15.063], [-2.522, 6.693, 15.094], [-0.62, 5.121, 16.238], [-4.893, 6.968, 16.25], [3.636, 3.251, 16.218], [-1.428, 2.888, 16.513], [-0.896, 7.484, 16.574], [-5.172, 9.324, 16.508], [-3.354, 4.34, 16.843], [-2.841, 8.939, 16.821], [0.899, 2.483, 16.809], [1.801, 4.678, 18.015], [-2.472, 6.557, 18.061], [-6.711, 8.374, 18.037], [-0.649, 1.49, 18.348], [-0.121, 6.092, 18.376], [-4.365, 7.956, 18.412], [-0.951, 3.866, 18.601], [-5.228, 5.764, 18.614], [3.292, 2.038, 18.614], [-3.303, 4.323, 19.798], [-2.753, 8.896, 19.929], [0.956, 2.397, 19.863], [0.613, 4.835, 19.994], [-3.635, 6.721, 20.088], [0.106, 0.212, 20.079], [-1.302, 6.232, 20.43], [-5.522, 8.077, 20.48], [2.957, 4.33, 20.422]]}}, {"contact_face": "(100)", "contact_strains_percent": [0.5, -0.7], "area_angstrom2": 52.8, "formula": "B19Ga48N51W40", "electron_barrier_eV": 0.17, "hole_barrier_eV": 2.98, "interface_energy_J_per_m2": 2.57, "rough_electron_barrier_at_the_opposite_face_eV": 1.44, "k_mesh": [6, 4, 1], "largest_force_eV_per_angstrom": 0.06, "relaxation_settled": true, "thickest_mixed_layer_angstrom": 0.0, "contact_atoms": 59, "contact_atoms_over_3.6_angstrom_from_the_semiconductors": 36, "structure_from_the_learned_potential": {"lattice_angstrom": [[4.783, 2.761, 0.0], [-4.783, 8.284, 0.0], [-2.656, -1.907, 35.524]], "species": ["W", "W", "W", "W", "B", "B", "B", "B", "W", "W", "W", "W", "W", "W", "W", "W", "N", "N", "N", "N", "N", "Ga", "Ga", "Ga", "Ga", "Ga", "N", "N", "N", "Ga", "N", "Ga", "Ga", "Ga", "Ga", "Ga", "Ga", "N", "N", "N", "N", "N", "N", "Ga", "Ga", "Ga", "Ga", "Ga", "Ga", "N", "N", "N", "N", "N", "N", "Ga", "Ga", "Ga", "Ga", "Ga", "Ga", "N", "N", "N", "N", "N", "N", "Ga", "Ga", "Ga", "Ga", "Ga", "Ga", "N", "N", "N", "N", "N", "N", "Ga", "Ga", "Ga", "Ga", "Ga", "Ga", "N", "N", "N", "N", "N", "N", "Ga", "Ga", "Ga", "Ga", "Ga", "Ga", "N", "N", "N", "N", "N", "N", "Ga", "Ga", "Ga", "Ga", "Ga", "Ga", "N", "N", "N", "N", "N", "N", "B", "B", "B", "W", "W", "W", "W", "W", "W", "W", "W", "B", "B", "B", "B", "W", "W", "W", "W", "W", "W", "W", "W", "B", "B", "B", "B", "W", "W", "W", "W", "W", "W", "W", "W", "B", "B", "B", "B", "W", "W", "W", "W"], "cartesian_positions_angstrom": [[-0.426, 3.287, -13.467], [0.026, 6.305, -13.339], [2.406, 2.144, -13.387], [-2.776, 7.441, -13.462], [0.932, 8.402, -12.516], [2.257, 5.974, -12.503], [3.241, 4.228, -12.555], [-0.123, 10.16, -12.466], [1.09, 4.109, -11.498], [-1.625, 5.357, -11.411], [-1.168, 8.353, -11.449], [0.648, 1.212, -11.576], [1.265, 9.776, -10.651], [0.941, 6.816, -10.73], [3.078, 2.614, -10.808], [3.422, 5.446, -10.633], [-0.314, 4.372, -10.069], [-2.75, 9.002, -10.116], [0.078, 8.392, -9.766], [1.582, 2.78, -7.552], [-1.564, 2.756, -7.496], [-0.005, 3.774, -8.091], [1.612, 6.436, -8.146], [3.211, 3.692, -8.264], [-3.156, 9.191, -8.123], [-0.0, 9.094, -7.946], [4.794, 2.728, -7.534], [1.634, 8.24, -7.373], [-0.03, 5.586, -7.458], [-1.662, 6.438, -8.181], [-1.634, 8.243, -7.414], [1.617, 8.268, -5.454], [-1.612, 8.272, -5.473], [3.199, 5.515, -5.515], [-0.005, 5.544, -5.502], [-0.001, 0.0, -5.531], [1.593, 2.77, -5.546], [-0.001, 9.204, -4.883], [-3.202, 9.217, -4.888], [1.605, 6.422, -4.866], [-1.589, 6.444, -4.844], [3.188, 3.673, -4.899], [0.004, 3.688, -4.894], [0.0, 9.204, -2.917], [-3.188, 9.204, -2.917], [1.594, 6.443, -2.917], [-1.594, 6.443, -2.917], [3.188, 3.682, -2.917], [0.0, 3.682, -2.917], [1.594, 8.284, -2.277], [-1.594, 8.284, -2.277], [3.188, 5.522, -2.277], [0.0, 5.522, -2.277], [0.0, 0.0, -2.277], [1.594, 2.761, -2.277], [1.594, 8.284, -0.32], [-1.594, 8.284, -0.32], [3.188, 5.522, -0.32], [0.0, 5.522, -0.32], [0.0, 0.0, -0.32], [1.594, 2.761, -0.32], [0.0, 9.204, 0.32], [-3.188, 9.204, 0.32], [1.594, 6.443, 0.32], [-1.594, 6.443, 0.32], [3.188, 3.682, 0.32], [0.0, 3.682, 0.32], [0.0, 9.204, 2.277], [-3.188, 9.204, 2.277], [1.594, 6.443, 2.277], [-1.594, 6.443, 2.277], [3.188, 3.682, 2.277], [0.0, 3.682, 2.277], [1.594, 8.284, 2.917], [-1.594, 8.284, 2.917], [3.188, 5.522, 2.917], [0.0, 5.522, 2.917], [0.0, 0.0, 2.917], [1.594, 2.761, 2.917], [1.592, 8.292, 4.848], [-1.596, 8.3, 4.862], [3.193, 5.512, 4.856], [-0.002, 5.516, 4.858], [0.003, 0.013, 4.863], [1.598, 2.761, 4.863], [0.003, 9.222, 5.512], [-3.193, 9.214, 5.547], [1.601, 6.444, 5.478], [-1.598, 6.454, 5.486], [3.187, 3.675, 5.548], [0.001, 3.665, 5.522], [1.595, 6.442, 7.397], [-1.608, 6.46, 7.412], [0.019, 9.239, 7.446], [-0.006, 3.652, 7.459], [3.186, 3.669, 7.493], [1.596, 0.94, 7.494], [-0.009, 5.518, 7.988], [1.592, 8.27, 8.066], [-1.568, 8.31, 8.077], [3.159, 5.506, 8.133], [0.01, 0.028, 8.204], [1.594, 2.766, 8.219], [-0.034, 5.535, 9.88], [-1.45, 8.325, 9.99], [1.577, 8.231, 10.004], [3.067, 5.535, 10.06], [0.041, 0.04, 10.164], [1.57, 2.839, 10.166], [-1.608, 6.457, 10.49], [-0.115, 3.731, 10.608], [1.447, 6.402, 10.729], [0.105, 9.24, 10.765], [-2.998, 9.209, 10.819], [3.215, 3.701, 10.979], [-1.725, 6.475, 11.974], [-0.332, 4.05, 12.069], [-2.938, 8.485, 12.156], [0.617, 6.213, 12.765], [0.817, 9.242, 12.821], [2.871, 2.171, 12.756], [3.274, 4.961, 12.946], [-1.847, 4.86, 13.634], [-1.406, 7.85, 13.74], [0.979, 3.678, 13.806], [0.501, 0.703, 13.824], [0.804, 7.59, 14.627], [-0.592, 9.898, 14.646], [1.84, 5.779, 14.661], [3.167, 3.403, 14.733], [-0.307, 5.738, 15.632], [2.091, 1.584, 15.698], [-3.1, 6.879, 15.575], [-0.746, 2.735, 15.596], [-0.648, 8.284, 16.479], [1.713, 4.157, 16.5], [2.141, 7.161, 16.541], [4.541, 2.997, 16.579], [0.62, 2.321, 17.478], [-1.757, 6.462, 17.465], [-0.418, 4.119, 17.474], [-2.782, 8.229, 17.476], [3.268, 5.045, 18.456], [0.89, 9.177, 18.453], [0.47, 6.186, 18.382], [2.85, 2.031, 18.382], [-1.86, 4.846, 19.284], [0.526, 0.689, 19.272], [0.945, 3.702, 19.351], [-1.434, 7.84, 19.354], [-0.566, 9.907, 20.251], [1.813, 5.795, 20.269], [3.177, 3.407, 20.253], [0.804, 7.552, 20.273], [2.083, 1.582, 21.234], [-0.298, 5.747, 21.266], [-0.76, 2.72, 21.149], [-3.12, 6.871, 21.186]]}, "structure_relaxed_in_r2scan": {"lattice_angstrom": [[4.783, 2.761, 0.0], [-4.783, 8.284, 0.0], [-2.555, -1.847, 35.55]], "species": ["W", "W", "W", "W", "B", "B", "B", "B", "W", "W", "W", "W", "W", "W", "W", "W", "N", "N", "N", "N", "N", "Ga", "Ga", "Ga", "Ga", "Ga", "N", "N", "N", "Ga", "N", "Ga", "Ga", "Ga", "Ga", "Ga", "Ga", "N", "N", "N", "N", "N", "N", "Ga", "Ga", "Ga", "Ga", "Ga", "Ga", "N", "N", "N", "N", "N", "N", "Ga", "Ga", "Ga", "Ga", "Ga", "Ga", "N", "N", "N", "N", "N", "N", "Ga", "Ga", "Ga", "Ga", "Ga", "Ga", "N", "N", "N", "N", "N", "N", "Ga", "Ga", "Ga", "Ga", "Ga", "Ga", "N", "N", "N", "N", "N", "N", "Ga", "Ga", "Ga", "Ga", "Ga", "Ga", "N", "N", "N", "N", "N", "N", "Ga", "Ga", "Ga", "Ga", "Ga", "Ga", "N", "N", "N", "N", "N", "N", "B", "B", "B", "W", "W", "W", "W", "W", "W", "W", "W", "B", "B", "B", "B", "W", "W", "W", "W", "W", "W", "W", "W", "B", "B", "B", "B", "W", "W", "W", "W", "W", "W", "W", "W", "B", "B", "B", "B", "W", "W", "W", "W"], "cartesian_positions_angstrom": [[-0.601, 3.23, -13.389], [-0.111, 6.253, -13.438], [2.272, 2.078, -13.494], [-2.938, 7.37, -13.36], [1.043, 8.102, -12.484], [2.034, 6.257, -12.511], [3.321, 3.949, -12.556], [-0.366, 10.405, -12.442], [1.102, 4.06, -11.502], [-1.593, 5.428, -11.382], [-1.141, 8.39, -11.475], [0.679, 1.264, -11.548], [1.264, 9.772, -10.712], [0.824, 6.754, -10.694], [3.022, 2.671, -10.722], [3.38, 5.516, -10.78], [-0.322, 4.405, -10.061], [-2.772, 8.951, -10.118], [0.05, 8.446, -9.788], [1.575, 2.781, -7.538], [-1.55, 2.757, -7.482], [-0.005, 3.784, -8.111], [1.644, 6.444, -8.184], [3.219, 3.702, -8.255], [-3.144, 9.192, -8.121], [0.016, 9.108, -7.957], [4.81, 2.732, -7.514], [1.642, 8.25, -7.38], [-0.009, 5.588, -7.45], [-1.642, 6.449, -8.17], [-1.615, 8.261, -7.403], [1.624, 8.268, -5.468], [-1.604, 8.273, -5.473], [3.205, 5.516, -5.529], [0.005, 5.542, -5.51], [0.004, 0.0, -5.536], [1.592, 2.772, -5.552], [0.007, 9.204, -4.868], [-3.196, 9.218, -4.874], [1.613, 6.426, -4.855], [-1.581, 6.445, -4.836], [3.192, 3.674, -4.885], [0.008, 3.689, -4.876], [0.0, 9.204, -2.917], [-3.188, 9.204, -2.917], [1.594, 6.443, -2.917], [-1.594, 6.443, -2.917], [3.188, 3.682, -2.917], [0.0, 3.682, -2.917], [1.594, 8.284, -2.277], [-1.594, 8.284, -2.277], [3.188, 5.522, -2.277], [0.0, 5.522, -2.277], [0.0, 0.0, -2.277], [1.594, 2.761, -2.277], [1.594, 8.284, -0.32], [-1.594, 8.284, -0.32], [3.188, 5.522, -0.32], [0.0, 5.522, -0.32], [0.0, 0.0, -0.32], [1.594, 2.761, -0.32], [0.0, 9.204, 0.32], [-3.188, 9.204, 0.32], [1.594, 6.443, 0.32], [-1.594, 6.443, 0.32], [3.188, 3.682, 0.32], [0.0, 3.682, 0.32], [0.0, 9.204, 2.277], [-3.188, 9.204, 2.277], [1.594, 6.443, 2.277], [-1.594, 6.443, 2.277], [3.188, 3.682, 2.277], [0.0, 3.682, 2.277], [1.594, 8.284, 2.917], [-1.594, 8.284, 2.917], [3.188, 5.522, 2.917], [0.0, 5.522, 2.917], [0.0, 0.0, 2.917], [1.594, 2.761, 2.917], [1.59, 8.274, 4.854], [-1.598, 8.284, 4.864], [3.186, 5.501, 4.862], [-0.006, 5.503, 4.866], [-0.004, -0.001, 4.865], [1.591, 2.75, 4.867], [0.003, 9.206, 5.5], [-3.195, 9.2, 5.528], [1.596, 6.428, 5.489], [-1.601, 6.438, 5.484], [3.181, 3.664, 5.539], [-0.006, 3.654, 5.522], [1.588, 6.415, 7.424], [-1.614, 6.434, 7.42], [0.019, 9.212, 7.441], [-0.021, 3.627, 7.473], [3.177, 3.649, 7.495], [1.592, 0.916, 7.48], [-0.022, 5.491, 8.002], [1.59, 8.248, 8.066], [-1.572, 8.287, 8.051], [3.151, 5.481, 8.15], [0.004, -0.0, 8.158], [1.582, 2.738, 8.189], [-0.05, 5.5, 9.909], [-1.45, 8.314, 9.978], [1.581, 8.213, 10.028], [3.058, 5.473, 10.112], [0.048, -0.003, 10.136], [1.565, 2.771, 10.157], [-1.61, 6.463, 10.511], [-0.105, 3.684, 10.636], [1.437, 6.373, 10.724], [0.1, 9.216, 10.742], [-3.034, 9.147, 10.772], [3.199, 3.608, 10.922], [-1.77, 6.59, 11.996], [-0.308, 4.019, 12.093], [-2.878, 8.486, 12.151], [0.582, 6.24, 12.816], [0.816, 9.27, 12.882], [2.954, 2.284, 12.805], [3.269, 5.061, 13.038], [-1.833, 4.921, 13.631], [-1.384, 7.929, 13.777], [1.04, 3.746, 13.844], [0.524, 0.748, 13.83], [0.818, 7.598, 14.652], [-0.574, 9.936, 14.691], [1.802, 5.868, 14.705], [3.19, 3.42, 14.777], [-0.314, 5.777, 15.685], [2.116, 1.614, 15.739], [-3.096, 6.902, 15.617], [-0.762, 2.774, 15.602], [-0.65, 8.303, 16.503], [1.693, 4.185, 16.508], [2.156, 7.199, 16.582], [4.58, 3.039, 16.596], [0.679, 2.283, 17.498], [-1.709, 6.438, 17.506], [-0.446, 4.23, 17.5], [-2.798, 8.339, 17.509], [3.323, 5.093, 18.441], [0.941, 9.238, 18.442], [0.481, 6.224, 18.459], [2.888, 2.078, 18.457], [-1.892, 4.839, 19.349], [0.491, 0.696, 19.348], [0.928, 3.707, 19.328], [-1.461, 7.855, 19.35], [-0.395, 9.7, 20.286], [1.959, 5.598, 20.291], [3.051, 3.671, 20.295], [0.69, 7.84, 20.294], [2.181, 1.663, 21.182], [-0.211, 5.824, 21.203], [-0.696, 2.779, 21.272], [-3.042, 6.937, 21.312]]}}, {"contact_face": "(301)", "contact_strains_percent": [4.0, -0.7], "area_angstrom2": 44.0, "formula": "B17Ga40N43W30", "electron_barrier_eV": 0.02, "hole_barrier_eV": 3.14, "interface_energy_J_per_m2": 2.46, "rough_electron_barrier_at_the_opposite_face_eV": 1.26, "k_mesh": [6, 4, 1], "largest_force_eV_per_angstrom": 0.076, "relaxation_settled": true, "thickest_mixed_layer_angstrom": 0.0, "contact_atoms": 47, "contact_atoms_over_3.6_angstrom_from_the_semiconductors": 25, "structure_from_the_learned_potential": {"lattice_angstrom": [[4.783, 2.761, 0.0], [-6.377, 5.523, 0.0], [4.12, -0.828, 34.928]], "species": ["B", "W", "W", "B", "W", "W", "B", "W", "W", "B", "W", "W", "B", "N", "N", "N", "N", "Ga", "Ga", "Ga", "Ga", "Ga", "N", "N", "N", "N", "Ga", "Ga", "Ga", "Ga", "Ga", "N", "N", "N", "N", "N", "Ga", "Ga", "Ga", "Ga", "Ga", "N", "N", "N", "N", "N", "Ga", "Ga", "Ga", "Ga", "Ga", "N", "N", "N", "N", "N", "Ga", "Ga", "Ga", "Ga", "Ga", "N", "N", "N", "N", "N", "Ga", "Ga", "Ga", "Ga", "Ga", "N", "N", "N", "N", "N", "Ga", "Ga", "Ga", "Ga", "Ga", "N", "N", "N", "N", "N", "Ga", "Ga", "Ga", "Ga", "Ga", "N", "N", "N", "N", "N", "B", "B", "W", "W", "W", "B", "W", "B", "W", "W", "B", "W", "W", "B", "W", "W", "B", "W", "W", "B", "W", "W", "B", "W", "W", "B", "W", "W", "B", "W", "W", "B", "W", "W"], "cartesian_positions_angstrom": [[4.248, 2.955, -13.507], [-4.541, 5.155, -13.177], [0.898, 5.211, -13.102], [-1.52, 1.893, -12.83], [-1.897, 6.235, -12.344], [2.361, 2.573, -12.205], [-2.884, 4.236, -11.714], [-0.514, 3.641, -11.432], [0.158, 0.867, -11.395], [-3.835, 5.931, -11.066], [-2.593, 2.092, -10.759], [-0.023, 6.564, -10.512], [-2.483, 7.26, -10.396], [3.27, 3.033, -10.095], [-4.787, 5.814, -9.928], [0.268, 4.526, -9.874], [-1.591, 2.748, -7.572], [0.008, 3.762, -8.079], [-1.572, 6.461, -8.16], [-4.77, 6.39, -8.072], [3.198, 3.618, -8.083], [-3.223, 3.683, -8.174], [1.572, 2.738, -7.518], [-3.143, 5.51, -7.472], [-6.382, 5.52, -7.432], [-0.005, 5.56, -7.363], [-3.169, 5.518, -5.512], [-1.597, 2.759, -5.534], [-0.001, 5.539, -5.456], [-0.002, -0.004, -5.491], [1.586, 2.75, -5.52], [-4.776, 6.437, -4.886], [-3.171, 3.682, -4.872], [-1.601, 6.45, -4.852], [3.176, 3.684, -4.894], [-0.004, 3.671, -4.888], [-4.783, 6.443, -2.917], [-3.188, 3.682, -2.917], [-1.594, 6.443, -2.917], [3.188, 3.682, -2.917], [0.0, 3.682, -2.917], [-3.188, 5.522, -2.277], [-1.594, 2.761, -2.277], [0.0, 5.522, -2.277], [0.0, 0.0, -2.277], [1.594, 2.761, -2.277], [-3.188, 5.522, -0.32], [-1.594, 2.761, -0.32], [0.0, 5.522, -0.32], [0.0, 0.0, -0.32], [1.594, 2.761, -0.32], [-4.783, 6.443, 0.32], [-3.188, 3.682, 0.32], [-1.594, 6.443, 0.32], [3.188, 3.682, 0.32], [0.0, 3.682, 0.32], [-4.783, 6.443, 2.277], [-3.188, 3.682, 2.277], [-1.594, 6.443, 2.277], [3.188, 3.682, 2.277], [0.0, 3.682, 2.277], [-3.188, 5.522, 2.917], [-1.594, 2.761, 2.917], [0.0, 5.522, 2.917], [0.0, 0.0, 2.917], [1.594, 2.761, 2.917], [-3.194, 5.53, 4.862], [-1.586, 2.761, 4.855], [-0.002, 5.519, 4.852], [0.003, 0.009, 4.856], [1.595, 2.765, 4.863], [-4.791, 6.451, 5.532], [-3.187, 3.674, 5.491], [-1.59, 6.451, 5.5], [3.19, 3.685, 5.526], [0.001, 3.682, 5.531], [-3.185, 3.666, 7.409], [-1.594, 6.458, 7.425], [3.195, 3.684, 7.46], [0.01, 3.688, 7.47], [1.576, 0.933, 7.48], [-3.182, 5.505, 8.019], [-0.006, 5.534, 8.108], [-1.588, 2.771, 8.133], [-1.615, 8.274, 8.16], [1.61, 2.787, 8.155], [-3.189, 5.435, 9.912], [-0.025, 5.593, 10.031], [-1.69, 2.799, 10.051], [1.677, 2.806, 10.098], [4.732, 2.752, 10.115], [-4.722, 6.408, 10.51], [-1.685, 6.35, 10.704], [-3.241, 3.703, 10.742], [0.052, 3.719, 10.753], [3.237, 3.782, 10.9], [0.487, 4.322, 12.107], [-1.921, 6.093, 12.16], [-4.686, 6.338, 12.492], [-0.43, 2.372, 12.52], [-3.252, 3.718, 12.951], [-0.783, 7.104, 13.064], [2.25, 3.647, 13.234], [-0.173, 0.344, 13.662], [-0.615, 4.839, 13.908], [-2.748, 6.603, 14.166], [-1.575, 2.745, 14.485], [0.832, 2.14, 14.947], [-4.844, 4.917, 15.043], [-2.514, 4.364, 15.204], [3.469, 3.307, 15.763], [1.312, 5.053, 15.769], [-3.847, 6.725, 16.316], [-0.844, 3.436, 16.642], [-1.466, 6.117, 16.644], [1.548, 2.878, 17.041], [-3.599, 4.496, 17.448], [0.614, 0.761, 17.587], [0.234, 5.158, 17.978], [3.26, 1.898, 18.397], [-2.188, 1.864, 18.323], [-0.749, 6.85, 18.743], [0.442, 2.994, 19.153], [-1.692, 4.754, 19.288], [-0.5, 0.895, 19.709], [0.941, 5.9, 20.105], [-4.495, 5.841, 20.042], [-1.462, 2.559, 20.435], [-1.841, 6.992, 20.918], [2.361, 3.231, 20.968]]}, "structure_relaxed_in_r2scan": {"lattice_angstrom": [[4.783, 2.761, 0.0], [-6.377, 5.523, 0.0], [4.163, -0.906, 34.954]], "species": ["B", "W", "W", "B", "W", "W", "B", "W", "W", "B", "W", "W", "B", "N", "N", "N", "N", "Ga", "Ga", "Ga", "Ga", "Ga", "N", "N", "N", "N", "Ga", "Ga", "Ga", "Ga", "Ga", "N", "N", "N", "N", "N", "Ga", "Ga", "Ga", "Ga", "Ga", "N", "N", "N", "N", "N", "Ga", "Ga", "Ga", "Ga", "Ga", "N", "N", "N", "N", "N", "Ga", "Ga", "Ga", "Ga", "Ga", "N", "N", "N", "N", "N", "Ga", "Ga", "Ga", "Ga", "Ga", "N", "N", "N", "N", "N", "Ga", "Ga", "Ga", "Ga", "Ga", "N", "N", "N", "N", "N", "Ga", "Ga", "Ga", "Ga", "Ga", "N", "N", "N", "N", "N", "B", "B", "W", "W", "W", "B", "W", "B", "W", "W", "B", "W", "W", "B", "W", "W", "B", "W", "W", "B", "W", "W", "B", "W", "W", "B", "W", "W", "B", "W", "W", "B", "W", "W"], "cartesian_positions_angstrom": [[4.201, 2.933, -13.539], [-4.584, 5.164, -13.173], [0.844, 5.219, -13.103], [-1.574, 1.895, -12.824], [-1.989, 6.246, -12.352], [2.287, 2.558, -12.219], [-2.878, 4.214, -11.721], [-0.514, 3.617, -11.44], [0.098, 0.855, -11.416], [-3.854, 5.928, -11.045], [-2.641, 2.069, -10.781], [-0.048, 6.569, -10.546], [-2.489, 7.247, -10.383], [3.249, 3.023, -10.073], [-4.821, 5.846, -9.946], [0.239, 4.536, -9.891], [-1.593, 2.75, -7.568], [0.003, 3.767, -8.085], [-1.557, 6.466, -8.177], [-4.776, 6.394, -8.078], [3.206, 3.617, -8.094], [-3.244, 3.695, -8.198], [1.571, 2.744, -7.516], [-3.146, 5.529, -7.471], [-6.377, 5.526, -7.418], [-0.006, 5.549, -7.346], [-3.167, 5.52, -5.525], [-1.601, 2.76, -5.552], [-0.002, 5.536, -5.458], [-0.001, -0.003, -5.493], [1.584, 2.752, -5.529], [-4.773, 6.44, -4.871], [-3.17, 3.685, -4.86], [-1.6, 6.452, -4.839], [3.174, 3.686, -4.881], [-0.006, 3.667, -4.871], [-4.783, 6.443, -2.917], [-3.188, 3.682, -2.917], [-1.594, 6.443, -2.917], [3.188, 3.682, -2.917], [0.0, 3.682, -2.917], [-3.188, 5.522, -2.277], [-1.594, 2.761, -2.277], [0.0, 5.522, -2.277], [0.0, 0.0, -2.277], [1.594, 2.761, -2.277], [-3.188, 5.522, -0.32], [-1.594, 2.761, -0.32], [0.0, 5.522, -0.32], [0.0, 0.0, -0.32], [1.594, 2.761, -0.32], [-4.783, 6.443, 0.32], [-3.188, 3.682, 0.32], [-1.594, 6.443, 0.32], [3.188, 3.682, 0.32], [0.0, 3.682, 0.32], [-4.783, 6.443, 2.277], [-3.188, 3.682, 2.277], [-1.594, 6.443, 2.277], [3.188, 3.682, 2.277], [0.0, 3.682, 2.277], [-3.188, 5.522, 2.917], [-1.594, 2.761, 2.917], [0.0, 5.522, 2.917], [0.0, 0.0, 2.917], [1.594, 2.761, 2.917], [-3.193, 5.532, 4.868], [-1.586, 2.764, 4.862], [-0.0, 5.521, 4.858], [0.004, 0.011, 4.865], [1.596, 2.768, 4.868], [-4.786, 6.456, 5.525], [-3.187, 3.679, 5.488], [-1.588, 6.451, 5.497], [3.19, 3.69, 5.517], [0.003, 3.687, 5.526], [-3.186, 3.678, 7.419], [-1.592, 6.456, 7.437], [3.192, 3.692, 7.466], [0.018, 3.694, 7.48], [1.586, 0.944, 7.486], [-3.182, 5.511, 8.025], [0.001, 5.54, 8.108], [-1.587, 2.784, 8.111], [-1.606, 8.283, 8.116], [1.612, 2.792, 8.154], [-3.2, 5.438, 9.947], [-0.007, 5.597, 10.054], [-1.688, 2.812, 10.046], [1.682, 2.806, 10.147], [4.743, 2.785, 10.08], [-4.728, 6.409, 10.525], [-1.684, 6.393, 10.653], [-3.226, 3.704, 10.756], [0.039, 3.729, 10.77], [3.262, 3.798, 10.826], [0.45, 4.301, 12.168], [-1.874, 6.31, 12.103], [-4.77, 6.359, 12.548], [-0.463, 2.353, 12.541], [-3.333, 3.547, 13.052], [-0.774, 7.12, 13.105], [2.224, 3.598, 13.309], [-0.23, 0.338, 13.744], [-0.622, 4.814, 14.011], [-2.743, 6.528, 14.123], [-1.592, 2.694, 14.507], [0.819, 2.117, 15.033], [-4.871, 4.901, 15.088], [-2.573, 4.325, 15.218], [3.419, 3.224, 15.83], [1.303, 5.0, 15.836], [-3.801, 6.592, 16.317], [-0.903, 3.373, 16.658], [-1.475, 6.062, 16.684], [1.469, 2.934, 17.129], [-3.63, 4.415, 17.499], [0.622, 0.739, 17.612], [0.262, 5.0, 17.982], [3.211, 1.844, 18.406], [-2.178, 1.797, 18.399], [-0.81, 6.861, 18.786], [0.41, 2.916, 19.221], [-1.686, 4.713, 19.297], [-0.469, 0.75, 19.727], [0.92, 5.828, 20.106], [-4.499, 5.762, 20.079], [-1.521, 2.567, 20.501], [-1.853, 6.896, 20.945], [2.38, 3.163, 21.01]]}}], "notes_on_the_results": {"notes": ["at electron barriers under 0.29 eV the Fermi level is inside r²SCAN's own conduction band, whose electrons may hold the barrier up", "the search could add or remove atoms at the chemical potentials given, as if from a reservoir, and the interface energy includes what that gained; had the two crystals been their only source, with pure elements left over, the same cells would give 2.94 J/m², or less if those elements reacted in turn"]}, "run_times": ["structure search with the learned potential PET-MAD, 3 runs (130 to 191 atoms): 774 to 1,456 s each on 16 vCPUs (AMD EPYC).", "r²SCAN relaxation in our DFT code, 3 runs (130 to 191 atoms): 264 to 919 s each on 16 vCPUs (AMD EPYC, Intel Xeon).", "r²SCAN single point in our DFT code (191 atoms): 868 s on 16 vCPUs (AMD EPYC).", "r²SCAN single point in our DFT code, 2 runs (130 to 158 atoms): 125 to 213 s each on 16 vCPUs (AMD EPYC)."]}